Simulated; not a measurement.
{"formula": "SrCuScS3", "space_group": "Cmcm", "property": "spin–orbit splittings at the band edges", "method": {"name": "r²SCAN with spin–orbit coupling", "program": "dft", "known_error": "In our tests on 11 semiconductors with no atom heavier than tellurium, r²SCAN's split-off energies were typically 5% under the measured ones (in Carrier and Wei, arXiv:cond-mat/0403409), while its gaps are usually too narrow, and its spin splittings have had only one test against measurement (Sakano et al., arXiv:1205.3005)."}, "notes": ["The bands, and so the gap, were made self-consistent with spin–orbit coupling, with no atom moved.", "The crystal has an inversion, which with time reversal keeps every level twofold, so no band's spins are split.", "Coordinates of k are in the reciprocal axes of the conventional cell.", "The remaining notes are on the crystal's structure and ground state.", "r²SCAN puts Cu's and Ag's filled d levels too high, so such a compound's gap is typically 0.6 to 1.1 eV too narrow, and can close."], "structure": {"cell": {"a": 3.827, "b": 12.907, "c": 9.745}, "sites": [["Sr", "4c", 0, 0.2522, 0.25], ["Cu", "4c", 0, 0.5292, 0.25], ["Sc", "4a", 0, 0, 0], ["S", "4c", 0, 0.9276, 0.25], ["S", "8f", 0, 0.3679, 0.5587]], "relaxed_in": "r²SCAN", "starting_structure": "a calculated one from the Open Quantum Materials Database"}, "values": {"r²SCAN_gap_without_the_coupling_eV": 1.16, "r²SCAN_gap_with_the_coupling_eV": 1.15, "valence_top_at": "Γ", "conduction_bottom_at": "zone-boundary point k = (0, 1, 0)", "valence_spin_splitting_meV": 0, "valence_spin_splitting_coefficient_α_eV_Å": 0, "conduction_spin_splitting_meV": 0, "conduction_spin_splitting_coefficient_α_eV_Å": 0}, "measured": ["Measured: band gap 2.24 eV (powder, diffuse reflectance)."], "ground_state": {"method": "r²SCAN", "program": "dft", "energy_above_hull_meV_per_atom": 0, "magnetic_order": "none"}, "notes_on_the_results": {"notes": ["Without the coupling, the valence edge at Γ has three levels within 266 meV. With it, the second pair of levels there lies 114 meV lower than the first, and the third 266 meV lower. The closest fit to one threefold level has a split-off energy of under 1 meV. That doesn't count as a value, since unrelated levels can fit so small an energy by chance.", "Without the coupling, the conduction edge isn't a threefold level that lies clear of the other bands, so it gets no split-off energy.", "The remaining notes are on the crystal's structure and ground state.", "The crystal's relaxation began in space group Pnma with 24 atoms in the primitive cell, and ended within 0.03 Å of the higher symmetry of space group Cmcm."]}, "run_times": {"this_property": ["r²SCAN+SOC single point with band energies (12 atoms, 48 k-points, with a search for the band edges over many further k-points): 13 s on 16 vCPUs (AMD EPYC)."]}}